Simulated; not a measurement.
{"formula": "K2TaBr6", "space_group": "P2_1/c", "property": "Bader charges", "method": {"name": "r²SCAN+rVV10, with Bader's analysis of the density", "program": "our DFT code", "known_error": "In our tests on over 100 crystals, our DFT code's and VASP's mean charges of an element differed by 0.01 e in the median, and by about 0.3 e at most, in perchlorates, where our DFT code's match a calculation with all the electrons."}, "notes": ["A Bader charge is not an oxidation state: in a salt it's usually smaller, and in an alloy it also counts how the atoms share the space.", "Our own script averages the atoms' charges, and gives any maximum of the density on a bond between two like atoms of a non-metal or metalloid to those atoms.", "The values leave out spin–orbit coupling.", "The remaining notes are on the crystal's structure and ground state.", "Without a U, the gap in r²SCAN+rVV10 of a compound with moments on an open d shell can be several times too narrow.", "The magnetic orders were compared without spin–orbit coupling, which is strong on Ta, and can change which is lowest.", "r²SCAN+rVV10 can choose the wrong magnetic order, or give one to a crystal that really has none."], "values": {"mean_charges_e": {"K": 0.86, "Ta": 2.06, "Br": -0.63}, "mean_basin_volumes_Å3": {"K": 21.7, "Ta": 13.5, "Br": 37.2}}, "structure": {"cell": {"a": 7.334, "b": 7.514, "c": 12.554, "beta": 125.78}, "sites": [["K", "4e", 0.2659, 0.0649, 0.749], ["Ta", "2a", 0, 0, 0], ["Br", "4e", 0.1791, -0.0002, 0.2461], ["Br", "4e", 0.2301, 0.7184, 0.0323], ["Br", "4e", 0.3194, 0.1967, 0.0357]], "relaxed_in": "r²SCAN+rVV10", "starting_structure": "a calculated one from the Open Quantum Materials Database"}, "ground_state": {"method": "r²SCAN+rVV10", "program": "our DFT code", "energy_above_hull_meV_per_atom": 2, "magnetic_order": "ferromagnetic"}, "run_times": {"this_property": ["Our DFT code, r²SCAN+rVV10 single point with Bader charges (18 atoms, 128 k-points, spin-polarised): 1.8 min on 16 vCPUs (AMD EPYC)."]}}